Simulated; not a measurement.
{"formula": "Ag5SbS4", "space_group": "Cmc2_1", "property": "relaxed structure and ground state", "method": {"name": "r²SCANh", "program": "dft", "in_general": "The crystal is relaxed with density functional theory in a plane-wave PAW code, using r²SCANh, a hybrid of r²SCAN with a tenth of exact exchange, with spin. DFT starts from a learned potential's guess (PET-MAD or PET-OMat) where that lies near the starting structure, and from the starting structure too where the guess goes far. A few collinear magnetic orders are tried wherever a moment survives, and the relaxation keeps the starting symmetry unless such an order lowers it. All this is at 0 K, for perfectly ordered crystals, without zero-point energy, spin–orbit coupling, a Hubbard U or long-range dispersion forces. Here r²SCAN relaxes each crystal first and searches its magnetic orders. r²SCANh then relaxes it again on a coarser k-mesh, and its energy is corrected to the usual mesh by the change that r²SCAN shows between the two. That leaves an error of about 2 meV per atom in an insulator, and up to 20 in a metal. Where both functionals give a crystal no moments and a gap of over 0.15 eV, and r²SCAN shows that the coarser mesh displaces its structure, that is corrected in the same way."}, "values": {"volume_Å3_per_atom": 21.32, "density_g_per_cm3": 6.15, "formation_energy_eV_per_atom": -0.211, "band_gap_eV": 1.59, "least_direct_gap_eV": 1.6, "magnetic_order": "none"}, "structure": {"cell": {"a": 7.79, "b": 12.431, "c": 8.808}, "sites": [["Ag", "4a", 0, 0.1424, 0], ["Ag", "8b", 0.1919, 0.0607, 0.3501], ["Ag", "8b", 0.186, 0.3784, 0.1618], ["Sb", "4a", 0, 0.328, 0.5639], ["S", "4a", 0, 0.0245, 0.6537], ["S", "4a", 0, 0.4843, 0.9718], ["S", "8b", 0.231, 0.2667, 0.3987]], "relaxed_in": "r²SCANh", "starting_structure": "a measured one from the Crystallography Open Database", "before_relaxation": {"space_group": "Cmc2_1", "cell": {"a": 7.833, "b": 12.458, "c": 8.527}, "sites": [["Ag", "4a", 0, 0.1451, 0], ["Ag", "8b", 0.1861, 0.0648, 0.3393], ["Ag", "8b", 0.1856, 0.3769, 0.1554], ["Sb", "4a", 0, 0.3309, 0.5687], ["S", "4a", 0, 0.0276, 0.6461], ["S", "4a", 0, 0.4858, 0.964], ["S", "8b", 0.2294, 0.267, 0.4008]]}}, "measured": ["Measured at an unlisted temperature: a = 7.833 Å, b = 12.458 Å and c = 8.527 Å (Leitl et al., Mineralogical Magazine, 2009; COD 9013429). The relaxed volume is 2.5% larger. In the measured cell, the relaxed fractional coordinates put every atom within 0.09 Å of its measured place."], "notes_on_the_results": {"notes": ["Relaxed Ag₅SbS₄: space group Cmc2_1, 20 atoms in the primitive cell, 21.32 Å³ per atom, 6.15 g/cm³", "Neighbours: Ag1 has 4 S (1 at 2.48, 2 at 2.54 and 1 at 3.38 Å) and 2 Ag at 3.22 Å [AgS₃ trigonal plane]. Ag2 has 4 S (3 at 2.52 to 2.69 and 1 at 3.10 Å) and 4 Ag at 2.97 to 3.22 Å. Ag3 has 4 S at 2.53 to 3.01 Å and 3 Ag (1 at 2.90, 1 at 2.97 and 1 at 3.00 Å) [AgS₄, with angles of 86 to 153°; 1 more S at 3.53 Å]. Sb has 3 S (2 at 2.44 and 1 at 2.47 Å) [SbS₃ trigonal pyramid]. S1 has 8 Ag (5 at 2.48 to 2.73 and 3 at 3.10 to 3.38 Å). S2 has 1 Sb at 2.47 Å and 4 Ag (2 at 2.58 and 2 at 2.69 Å). S3 has 1 Sb at 2.44 Å and 4 Ag (3 at 2.53 to 2.61 and 1 at 3.01 Å). The shortest Ag–Sb distance is 3.65 Å.", "Formation energy: −0.211 eV per atom, from fcc Ag (space group Fm-3m), rhombohedral Sb (space group R-3m) and orthorhombic S₈ (space group Fddd).", "Magnetism: no moments.", "r²SCAN had relaxed the crystal to 21.25 Å³ per atom.", "Band gap (r²SCANh): 1.59 eV, indirect, from a point near k = (0, 0.22, 0) to Γ. At their nearest, the two edges' k-points lie 0.11 Å⁻¹ apart. The least direct gap is 1.60 eV, at Γ. On this structure r²SCAN's gap is 1.01 eV, and its least direct gap is 1.02 eV. Here k is in the reciprocal axes of the conventional cell."]}, "run_times": {"this_calculation": ["r²SCAN single point, 3 runs (20 atoms): from 26 s (3×3×3 k-mesh) to 47 s (96 k-points) on 4 vCPUs, summing to 1.7 min.", "r²SCAN single point (20 atoms, 128 k-points): 27 s on 16 vCPUs (AMD EPYC).", "r²SCAN relaxation (20 atoms, 3×3×3 k-mesh, 7 steps): 16 s on 16 vCPUs (AMD EPYC).", "r²SCANh relaxation (20 atoms, 3×3×3 k-mesh, 5 steps): 1.7 min on 16 vCPUs (AMD EPYC).", "r²SCAN single point with band energies (20 atoms, 3×3×3 k-mesh, bands at 54 k-points): 32 s on 16 vCPUs (AMD EPYC).", "r²SCAN single point with band energies (20 atoms, 3×3×3 k-mesh, bands at 18 k-points): 56 s on 4 vCPUs (Intel Xeon).", "r²SCANh single point with band energies (20 atoms, 45 k-points, bands at 2 k-points): 2.1 min on 16 vCPUs (Intel Xeon).", "Together these used 91 vCPU-minutes."]}}